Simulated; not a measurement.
{"formula": "LiAg2PdBr6", "space_group": "P1", "property": "magnetic ground state among collinear orders", "method": {"name": "r²SCAN+rVV10", "program": "dft", "known_error": "On insulators without a U in our tests, it told rightly whether a magnet has a net moment or is an antiferromagnet in 124 of 135, missed measured ordered moments by 0.4 μB on average, and gave an order to 9 of 22 that really have none. Its competing phases and elements may have used any of our builds. Put on one zero, their energies agreed within 0.13 meV per atom in nine of ten, but about one magnetic run in fifty ended in another state."}, "notes": ["The moments are spins alone, and a site's is that within a sphere whose radius is about 0.4 of its atom's shortest bond.", "A label such as Br1 counts that element's sites, in the structure's order.", "Without a U, the gap in r²SCAN+rVV10 of a compound with moments on an open d shell can be several times too narrow."], "caution": "Some of these results are doubtful; see the notes after them.", "structure": {"cell": {"a": 6.587, "b": 6.846, "c": 6.961, "alpha": 62.75, "beta": 68.12, "gamma": 76.58}, "sites": [["Li", "1a", 0, 0, 0], ["Ag", "1a", 0.3959, 1.0015, 0.2448], ["Ag", "1a", 0.7116, 0.6709, 0.8035], ["Pd", "1a", 0.6803, 0.3382, 0.4609], ["Br", "1a", 0.422, 0.0248, 0.8456], ["Br", "1a", 0.4302, 0.6246, 0.5799], ["Br", "1a", 0.4462, 0.3728, 0.2372], ["Br", "1a", 0.9136, 0.3323, 0.6761], ["Br", "1a", 0.9217, 0.0211, 0.3804], ["Br", "1a", 0.945, 0.6238, 0.0755]], "relaxed_in": "r²SCAN+rVV10", "starting_structure": "a calculated one from the Alexandria database"}, "values": {"magnetic_order": "antiferromagnetic", "kind_of_order_is_decided_in_this_method": true, "net_moment_μB_per_formula_unit": 0.0, "site_moments_μB": {"Pd": [0.5, -0.5], "Br1": [0.1, -0.1], "Br6": [0.13, -0.13]}, "list_of_orders": [{"order": "the ground state's order (spins opposed in none of the Pd–Pd pairs at 6.59 Å, none at 6.85 Å and all at 6.96 Å)", "energy_meV_per_magnetic_atom": -12.4}, {"order": "spins opposed in all of the Pd–Pd pairs at 6.59 Å, none at 6.85 Å and none at 6.96 Å", "energy_meV_per_magnetic_atom": -11.6}, {"order": "spins opposed in none of the Pd–Pd pairs at 6.59 Å, all at 6.85 Å and all at 6.96 Å", "energy_meV_per_magnetic_atom": -7.1}, {"order": "spins opposed in all of the Pd–Pd pairs at 6.59 Å, all at 6.85 Å and none at 6.96 Å", "energy_meV_per_magnetic_atom": -7.0}, {"order": "parallel spins", "energy_meV_per_magnetic_atom": 0}]}, "ground_state": {"method": "r²SCAN+rVV10", "program": "dft", "energy_above_hull_meV_per_atom": 52}, "notes_on_the_results": {"notes": ["By their coarse meshes of k-points, the list's energies can be several meV off.", "Spins are parallel out to 6.85 Å, and opposed in all of the Pd–Pd pairs at 6.96 Å and in all at 7.19 Å. The spins form alternating (001) layers, 5.9 Å apart. With its spins parallel, the net moment is 1.00 μB per formula unit, which counts the spin outside the spheres too.", "This is the lowest state found from nine collinear starts. The list's distances and energies, per Pd, are from rougher runs with fewer k-points, on the structure relaxed from parallel spins. With the full k-points, and relaxed only where that promised a gain, this state lies 12.5 meV per Pd below parallel spins. Relaxing this order promised next to no gain, so its structure is the one to which the parallel start relaxed. The list leaves out further states, from −6.0 up."]}}